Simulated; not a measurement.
{"material": "Cu(111) on RuB₂(110) (ruthenium diboride structure)", "family": "metal films on borides", "design": {"metal": "Cu(111)", "substrate": "RuB2(110)"}, "interface": "Cu(111) on RuB₂(110) (ruthenium diboride structure)", "metal_structure": "fcc", "model": "A clean film on a clean face, at 0 K. It is strained to a common cell with at least six of its atoms to a layer, and never to a smaller one or a multiple of that, even where the two lattices match, so it usually meets the face at many different sites. The work of adhesion is the work to part them, or twice the metal's surface energy if that is less. The contact angle follows from it by the Young–Dupré equation.", "method": "r²SCAN+rVV10 with PAW at 450 eV, in the DFT code. The learned potential PET-MAD searched for the face's reconstruction and the film's placing, and DFT relaxed the lowest that it found, with the ceramic's lower half held and the film's outer layers rigid. There is no dipole correction. Each material's crystal and surface energy, and an insulator's band edges, were calculated once beforehand, and aren't among this design's timed runs.", "check_against_measurements": {"summary": "The work of adhesion was compared with published wetting, mostly read at second hand (Samsonov 1973, Passerone 2006 and 2007, and others). Nearly all is of liquid drops, whose works were divided by 0.78, the median ratio of the liquids' measured tensions to the calculated surface energies. On 18 pairs, changes were 1.21 J/m² off, against 1.36 for predicting none. All 18 were calculated to wet fully, though 13 were measured at over 90°, perhaps on oxidised faces. Each value is then twice the metal's surface energy, whatever the substrate. With one disputed pair, Cu on TiB₂, the method is no better than predicting no change. The height is unchecked. Those pairs are all on TiB₂, ZrB₂ and HfB₂, so the other borides are unchecked, as are films of Sb, Bi and compounds.", "properties": {"work of adhesion": {"bar": "missed, with an error in a change of 1.21 J/m² where at most 0.45 was allowed, and 55% of signs right where 80% were needed", "least_change_taken_as_resolved": "1.3 J/m²"}}}, "known_limit": "The work to part is the strained film's, while the metal's surface energy is the unstrained one. The contact angle, the cap on the work of adhesion and any interface energy therefore mix the two, and may be biased where the strain changes the film's area by over 5%, as it does in this cell. The size of that bias wasn't calculated.", "work_of_adhesion_J_per_m2": 3.56, "work_to_part_J_per_m2": 3.56, "work_to_part_before_sides_relax_J_per_m2": 3.81, "work_to_part_by_PET_MAD_J_per_m2": 3.12, "given_back_as_sides_relax_J_per_m2": {"film": 0.07, "ceramic": 0.18}, "contact_angle_degrees": 23, "metal_surface_energy_J_per_m2": 1.85, "ceramic_surface_energy_mean_of_both_faces_J_per_m2": 2.53, "first_layer_above_highest_ceramic_atom_angstrom": 1.69, "first_layer_to_nearest_ceramic_atom": {"Cu–B": {"least_angstrom": 2.03, "mean_angstrom": 2.22, "film_atoms": 15, "film_atoms_near_the_least": 13, "near_means_within_angstrom": 0.35}, "Cu–Ru": {"least_angstrom": 2.54, "mean_angstrom": 2.7, "film_atoms": 15, "film_atoms_near_the_least": 13, "near_means_within_angstrom": 0.35}}, "in_the_top_angstrom_of_a_cell_of_the_bare_face": "4 B and 2 Ru", "area_angstrom2": 87.9, "film_principal_strains": [0.0562, 0.0106], "angle_as_laid_between_film_shortest_in_plane_bond_and_face_shortest_repeat_degrees": 24.2, "k_mesh": [4, 2, 1], "crystals": ["RuB₂ is indexed in Pmmn, with a = 2.862 Å, b = 4.634 Å, c = 4.035 Å, as DFT relaxed it. It started from the Crystallography Open Database's entry 1510818, which PET-MAD relaxed first."], "structure_relaxed_by_PET_MAD": {"cell_angstrom": [[-5.447, 4.035, 0.0], [-5.447, -12.104, 0.0], [0.0, 0.0, 27.009]], "elements": ["B", "B", "B", "B", "B", "B", "B", "B", "Ru", "Ru", "Ru", "Ru", "Ru", "Ru", "Ru", "Ru", "B", "B", "B", "B", "B", "B", "B", "B", "B", "B", "B", "B", "B", "B", "B", "B", "Ru", "Ru", "Ru", "Ru", "Ru", "Ru", "Ru", "Ru", "B", "B", "B", "B", "B", "B", "B", "B", "B", "B", "B", "B", "B", "B", "B", "B", "Ru", "Ru", "Ru", "Ru", "Ru", "Ru", "Ru", "Ru", "B", "B", "B", "B", "B", "B", "B", "B", "B", "B", "B", "B", "B", "B", "B", "B", "Ru", "Ru", "Ru", "Ru", "Ru", "Ru", "Ru", "Ru", "B", "B", "B", "B", "B", "B", "B", "B", "Cu", "Cu", "Cu", "Cu", "Cu", "Cu", "Cu", "Cu", "Cu", "Cu", "Cu", "Cu", "Cu", "Cu", "Cu", "Cu", "Cu", "Cu", "Cu", "Cu", "Cu", "Cu", "Cu", "Cu", "Cu", "Cu", "Cu", "Cu", "Cu", "Cu", "Cu", "Cu", "Cu", "Cu", "Cu", "Cu", "Cu", "Cu", "Cu", "Cu", "Cu", "Cu", "Cu", "Cu", "Cu", "Cu", "Cu", "Cu", "Cu", "Cu", "Cu", "Cu", "Cu", "Cu", "Cu", "Cu", "Cu", "Cu", "Cu", "Cu"], "positions_angstrom": [[-7.119, -6.628, 5.5], [-7.119, -2.593, 5.5], [-7.119, -10.663, 5.5], [-1.672, -2.593, 5.5], [-4.396, -9.51, 5.5], [-4.396, -5.475, 5.5], [-4.396, 2.594, 5.5], [-4.396, -1.441, 5.5], [-7.941, -4.648, 5.904], [-2.494, -4.648, 5.904], [-7.941, -8.683, 5.904], [-2.494, -0.614, 5.904], [-5.218, -11.49, 5.906], [-5.218, -7.455, 5.906], [-5.218, 0.614, 5.906], [-5.218, -3.42, 5.906], [-5.989, -5.476, 6.182], [-5.989, -1.441, 6.182], [-5.989, -9.51, 6.182], [-5.989, 2.594, 6.182], [-8.714, -6.627, 6.18], [-3.267, -6.627, 6.18], [-3.267, 1.442, 6.18], [-3.267, -2.593, 6.18], [-5.612, -6.604, 7.791], [-5.612, -2.57, 7.791], [-5.612, -10.639, 7.791], [-5.612, 1.465, 7.791], [-8.335, -5.5, 7.791], [-2.888, -5.5, 7.791], [-8.335, -9.535, 7.791], [-2.888, -1.465, 7.791], [-6.379, -4.644, 8.297], [-6.379, -0.609, 8.297], [-6.379, -8.679, 8.297], [-0.932, -0.609, 8.297], [-9.101, -7.46, 8.296], [-3.655, -7.46, 8.296], [-3.655, 0.609, 8.296], [-3.655, -3.425, 8.296], [-4.43, -9.532, 8.753], [-4.43, -5.498, 8.753], [-4.43, 2.572, 8.753], [-4.43, -1.463, 8.753], [-7.154, -6.607, 8.753], [-7.154, -2.572, 8.753], [-7.154, -10.642, 8.753], [-1.707, -2.572, 8.753], [-9.536, -6.604, 10.225], [-4.094, -6.604, 10.228], [-4.104, 1.465, 10.226], [-4.108, -2.57, 10.229], [-6.815, -5.502, 10.227], [-6.821, -1.467, 10.228], [-6.821, -9.536, 10.225], [-1.38, -1.468, 10.227], [-4.866, -8.685, 10.702], [-4.877, -4.65, 10.704], [-4.876, 3.422, 10.699], [-4.887, -0.613, 10.705], [-7.595, -7.458, 10.697], [-7.595, -3.423, 10.703], [-2.165, 0.614, 10.694], [-2.162, -3.422, 10.703], [-8.355, -5.508, 11.197], [-2.921, -5.509, 11.192], [-8.369, -9.534, 11.185], [-2.934, -1.468, 11.186], [-5.64, -6.607, 11.194], [-5.648, -2.563, 11.212], [-5.641, -10.642, 11.175], [-5.648, 1.469, 11.196], [-7.993, -6.597, 12.753], [-8.004, -2.556, 12.751], [-2.585, 1.466, 12.73], [-2.604, -2.564, 12.724], [-5.246, -9.552, 12.707], [-5.283, -5.513, 12.725], [-5.268, 2.567, 12.736], [-5.298, -1.466, 12.762], [-8.738, -4.617, 13.097], [-3.328, -4.624, 13.103], [-8.767, -8.642, 13.092], [-3.358, -0.572, 13.102], [-6.052, -7.514, 13.104], [-6.061, -3.442, 13.135], [-6.052, -11.519, 13.073], [-6.067, 0.63, 13.129], [-6.816, -5.51, 13.677], [-6.884, -1.412, 13.672], [-6.852, -9.549, 13.51], [-1.462, -1.425, 13.502], [-9.592, -6.589, 13.647], [-4.159, -6.627, 13.619], [-4.131, 1.5, 13.721], [-4.157, -2.587, 13.718], [-10.115, -11.703, 15.422], [-12.729, -12.048, 15.393], [-9.099, -9.349, 15.52], [-11.575, -9.596, 15.408], [-8.652, -13.846, 15.448], [-8.025, -6.746, 15.181], [-10.494, -7.125, 15.467], [-7.573, -11.44, 15.315], [-7.024, -4.406, 15.437], [-9.611, -4.631, 15.491], [-6.658, -8.909, 15.457], [-5.77, -1.981, 15.393], [-8.356, -2.238, 15.303], [-5.464, -6.461, 15.418], [-4.424, -4.04, 15.41], [-8.789, -12.33, 17.435], [-11.351, -12.609, 17.431], [-7.713, -9.957, 17.456], [-10.269, -10.203, 17.476], [-12.796, -10.485, 17.435], [-6.635, -7.446, 17.427], [-9.133, -7.754, 17.428], [-11.708, -8.062, 17.419], [-5.577, -5.029, 17.439], [-8.13, -5.356, 17.424], [-10.671, -5.607, 17.462], [-4.451, -2.628, 17.452], [-7.014, -2.893, 17.419], [-9.534, -3.143, 17.43], [-8.484, -0.763, 17.417], [-7.446, -12.997, 19.454], [-9.988, -13.266, 19.454], [-6.357, -10.576, 19.454], [-8.899, -10.845, 19.454], [-11.441, -11.114, 19.454], [-5.268, -8.155, 19.454], [-7.81, -8.424, 19.454], [-10.351, -8.693, 19.454], [-4.178, -5.734, 19.454], [-6.72, -6.003, 19.454], [-9.262, -6.272, 19.454], [-3.089, -3.313, 19.454], [-5.631, -3.582, 19.454], [-8.173, -3.851, 19.454], [-7.083, -1.43, 19.454], [-10.109, -11.742, 21.509], [-12.651, -12.011, 21.509], [-9.02, -9.321, 21.509], [-11.562, -9.59, 21.509], [-8.657, -13.894, 21.509], [-7.93, -6.9, 21.509], [-10.472, -7.169, 21.509], [-7.567, -11.473, 21.509], [-6.841, -4.479, 21.509], [-9.383, -4.748, 21.509], [-6.478, -9.052, 21.509], [-5.752, -2.058, 21.509], [-8.294, -2.327, 21.509], [-5.389, -6.631, 21.509], [-4.299, -4.21, 21.509]]}, "structure_relaxed_by_DFT": {"cell_angstrom": [[-5.447, 4.035, 0.0], [-5.447, -12.104, 0.0], [0.0, 0.0, 27.009]], "elements": ["B", "B", "B", "B", "B", "B", "B", "B", "Ru", "Ru", "Ru", "Ru", "Ru", "Ru", "Ru", "Ru", "B", "B", "B", "B", "B", "B", "B", "B", "B", "B", "B", "B", "B", "B", "B", "B", "Ru", "Ru", "Ru", "Ru", "Ru", "Ru", "Ru", "Ru", "B", "B", "B", "B", "B", "B", "B", "B", "B", "B", "B", "B", "B", "B", "B", "B", "Ru", "Ru", "Ru", "Ru", "Ru", "Ru", "Ru", "Ru", "B", "B", "B", "B", "B", "B", "B", "B", "B", "B", "B", "B", "B", "B", "B", "B", "Ru", "Ru", "Ru", "Ru", "Ru", "Ru", "Ru", "Ru", "B", "B", "B", "B", "B", "B", "B", "B", "Cu", "Cu", "Cu", "Cu", "Cu", "Cu", "Cu", "Cu", "Cu", "Cu", "Cu", "Cu", "Cu", "Cu", "Cu", "Cu", "Cu", "Cu", "Cu", "Cu", "Cu", "Cu", "Cu", "Cu", "Cu", "Cu", "Cu", "Cu", "Cu", "Cu", "Cu", "Cu", "Cu", "Cu", "Cu", "Cu", "Cu", "Cu", "Cu", "Cu", "Cu", "Cu", "Cu", "Cu", "Cu", "Cu", "Cu", "Cu", "Cu", "Cu", "Cu", "Cu", "Cu", "Cu", "Cu", "Cu", "Cu", "Cu", "Cu", "Cu"], "positions_angstrom": [[-7.119, -6.628, 5.5], [-7.119, -2.593, 5.5], [-7.119, -10.663, 5.5], [-1.672, -2.593, 5.5], [-4.396, -9.51, 5.5], [-4.396, -5.475, 5.5], [-4.396, 2.594, 5.5], [-4.396, -1.441, 5.5], [-7.941, -4.648, 5.904], [-2.494, -4.648, 5.904], [-7.941, -8.683, 5.904], [-2.494, -0.614, 5.904], [-5.218, -11.49, 5.906], [-5.218, -7.455, 5.906], [-5.218, 0.614, 5.906], [-5.218, -3.42, 5.906], [-5.989, -5.476, 6.182], [-5.989, -1.441, 6.182], [-5.989, -9.51, 6.182], [-5.989, 2.594, 6.182], [-8.714, -6.627, 6.18], [-3.267, -6.627, 6.18], [-3.267, 1.442, 6.18], [-3.267, -2.593, 6.18], [-5.612, -6.604, 7.791], [-5.612, -2.57, 7.791], [-5.612, -10.639, 7.791], [-5.612, 1.465, 7.791], [-8.335, -5.5, 7.791], [-2.888, -5.5, 7.791], [-8.335, -9.535, 7.791], [-2.888, -1.465, 7.791], [-6.379, -4.644, 8.297], [-6.379, -0.609, 8.297], [-6.379, -8.679, 8.297], [-0.932, -0.609, 8.297], [-9.101, -7.46, 8.296], [-3.655, -7.46, 8.296], [-3.655, 0.609, 8.296], [-3.655, -3.425, 8.296], [-4.43, -9.532, 8.753], [-4.43, -5.498, 8.753], [-4.43, 2.572, 8.753], [-4.43, -1.463, 8.753], [-7.154, -6.607, 8.753], [-7.154, -2.572, 8.753], [-7.154, -10.642, 8.753], [-1.707, -2.572, 8.753], [-9.531, -6.601, 10.224], [-4.087, -6.6, 10.231], [-4.098, 1.469, 10.228], [-4.101, -2.566, 10.233], [-6.807, -5.509, 10.229], [-6.816, -1.474, 10.232], [-6.816, -9.544, 10.226], [-1.375, -1.472, 10.231], [-4.864, -8.681, 10.7], [-4.87, -4.647, 10.716], [-4.869, 3.427, 10.7], [-4.88, -0.608, 10.713], [-7.584, -7.469, 10.694], [-7.585, -3.432, 10.708], [-2.159, 0.606, 10.693], [-2.156, -3.427, 10.708], [-8.346, -5.518, 11.189], [-2.909, -5.516, 11.2], [-8.36, -9.536, 11.192], [-2.925, -1.468, 11.192], [-5.63, -6.61, 11.196], [-5.637, -2.565, 11.213], [-5.633, -10.639, 11.172], [-5.638, 1.475, 11.196], [-7.975, -6.61, 12.739], [-7.988, -2.57, 12.755], [-2.563, 1.457, 12.72], [-2.583, -2.569, 12.726], [-5.236, -9.544, 12.708], [-5.266, -5.517, 12.732], [-5.257, 2.572, 12.743], [-5.287, -1.462, 12.754], [-8.709, -4.634, 13.064], [-3.31, -4.634, 13.09], [-8.745, -8.654, 13.085], [-3.344, -0.582, 13.092], [-6.036, -7.508, 13.098], [-6.028, -3.446, 13.119], [-6.03, -11.51, 13.052], [-6.045, 0.624, 13.097], [-6.81, -5.526, 13.674], [-6.866, -1.428, 13.677], [-6.829, -9.57, 13.537], [-1.44, -1.432, 13.538], [-9.567, -6.588, 13.631], [-4.133, -6.648, 13.642], [-4.109, 1.497, 13.702], [-4.137, -2.582, 13.704], [-10.119, -11.731, 15.386], [-12.728, -12.044, 15.358], [-9.107, -9.373, 15.504], [-11.584, -9.605, 15.427], [-8.656, -13.869, 15.439], [-8.037, -6.756, 15.224], [-10.492, -7.126, 15.45], [-7.566, -11.475, 15.291], [-7.064, -4.378, 15.403], [-9.634, -4.574, 15.431], [-6.676, -8.909, 15.45], [-5.797, -1.99, 15.399], [-8.389, -2.208, 15.335], [-5.5, -6.427, 15.406], [-4.441, -4.036, 15.374], [-8.792, -12.334, 17.399], [-11.361, -12.616, 17.402], [-7.716, -9.97, 17.426], [-10.267, -10.216, 17.451], [-12.802, -10.493, 17.421], [-6.646, -7.446, 17.406], [-9.142, -7.763, 17.4], [-11.708, -8.067, 17.399], [-5.595, -5.024, 17.41], [-8.147, -5.352, 17.383], [-10.672, -5.602, 17.422], [-4.448, -2.627, 17.427], [-7.024, -2.892, 17.403], [-9.547, -3.143, 17.408], [-8.494, -0.752, 17.388], [-7.445, -13.001, 19.416], [-9.987, -13.27, 19.416], [-6.355, -10.58, 19.416], [-8.897, -10.849, 19.416], [-11.439, -11.118, 19.416], [-5.266, -8.159, 19.416], [-7.808, -8.428, 19.416], [-10.35, -8.697, 19.416], [-4.177, -5.738, 19.416], [-6.718, -6.008, 19.416], [-9.26, -6.276, 19.416], [-3.087, -3.318, 19.416], [-5.629, -3.587, 19.416], [-8.171, -3.856, 19.416], [-7.082, -1.435, 19.416], [-10.108, -11.746, 21.472], [-12.65, -12.015, 21.472], [-9.018, -9.325, 21.472], [-11.56, -9.594, 21.472], [-8.655, -13.898, 21.472], [-7.929, -6.904, 21.472], [-10.471, -7.173, 21.472], [-7.566, -11.477, 21.472], [-6.84, -4.483, 21.472], [-9.381, -4.752, 21.472], [-6.476, -9.056, 21.472], [-5.75, -2.062, 21.472], [-8.292, -2.331, 21.472], [-5.387, -6.635, 21.472], [-4.298, -4.214, 21.472]]}, "notes_on_the_results": {"warnings": ["The ceramic's top, from which the height is taken, is at its highest B, and 0.22 Å above the bare face's. Of the atoms in its outer 1 Å, 6 of 16 B have risen by 0.14 to 0.22 Å and 1 of 16 B has sunk by 0.10 Å. The rest have kept their heights within 0.1 Å."]}, "run_times": ["search of a film's placings with PET-MAD (156 atoms): 97 s on 16 vCPUs (AMD EPYC).", "r²SCAN+rVV10 relaxation of a slab, 5 runs (60 to 156 atoms): 34 to 414 s each on 16 vCPUs (AMD EPYC, Intel Xeon)."]}